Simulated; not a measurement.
{"formula": "YNiGe2", "space_group": "Cmcm", "property": "phonon-limited electrical resistivity", "method": {"name": "Harmonic phonons and their coupling to the electrons by linear response in r²SCAN, without spin–orbit coupling, and then the Boltzmann equation, whose result our own script scales to the converged plasma energy", "program": "dft", "known_error": "In our tests it gave 0.35 to 1.6 times the measured resistivities of 37 compounds, and typically 0.85 times."}, "notes": ["The mesh of phonons stands for a supercell 12 Å wide. The electrons' smearing of 0.4 eV, with which the phonons were calculated, can hide a weak charge-density wave. For the sums over the Fermi surface, the phonons and their coupling were interpolated onto a much denser mesh.", "The resistivity that is given without an axis is the inverse of the conductivity's mean over directions, the mean free path is a mean too, and the plasma energy a root mean square.", "In our tests on 20 superconductors, λ in r²SCAN was typically 1.5 times the value inferred from experiment."], "caution": "Some of these results are doubtful; see the notes after them.", "values": {"resistivity_300K_microohm_cm": 26, "resistivity_by_axis_300K_microohm_cm": {"a": 22, "b": 42, "c": 22}, "resistivity_rise_300K_percent_per_K": 0.36, "resistivity_77K_microohm_cm": 4.4, "resistivity_of_8nm_wire_along_best_of_three_axes_300K_microohm_cm": 37, "current_weighted_mean_free_path_300K_nm": 6.1, "drude_lifetime_300K_fs": 8.8, "electronic_thermal_conductivity_by_wiedemann_franz_300K_W_per_m_K": 28, "plasma_energy_eV": 4.6, "plasma_energy_by_axis_eV": {"a": 5.1, "b": 3.6, "c": 5.0}, "root_mean_square_fermi_speed_1e6_m_per_s": 0.58, "states_of_both_spins_at_fermi_level_per_eV_per_atom": 0.43, "electron_phonon_coupling_lambda": 0.51, "transport_electron_phonon_coupling": 0.52, "phonon_energy_below_which_half_of_the_transport_coupling_lies_meV": 15, "phonon_energy_below_which_half_of_the_resistivity_at_77K_lies_meV": 12}, "structure": {"cell": {"a": 4.093, "b": 16.66, "c": 4.127}, "sites": [["Y", "4c", 0, 0.1081, 0.25], ["Ni", "4c", 0, 0.321, 0.25], ["Ge", "4c", 0, 0.4581, 0.25], ["Ge", "4c", 0, 0.7491, 0.25]], "relaxed_in": "r²SCAN", "starting_structure": "a calculated one from the Materials Project"}, "ground_state": {"method": "r²SCAN", "program": "dft", "energy_above_hull_meV_per_atom": 0, "magnetic_order": "none"}, "notes_on_the_results": {"notes": ["The density of states is averaged over much less than 0.1 eV, and a mean over that range differs from it.", "In μΩ cm, the resistivity is 1207 times the transport coupling, λ_tr, over the square of the plasma energy in eV, times 0.96 for how fully 300 K excites the phonons, and times 0.92 for the rest: the current favours the states that scatter least, and the bands change within kT of the Fermi level. The rise with temperature and the value at 77 K are by Ziman's formula, which at 77 K lay 10 to 80% above the full Boltzmann equation in our tests.", "The wire is a square one along a, the best of three directions at right angles, whose walls scatter every electron diffusely. Wires in other directions may differ: in our two tests on cubic metals, they gave up to 7% more in NiAl, and about twice as much in ReO₃.", "The mean free path isn't scaled to the converged plasma energy, and its convergence with the mesh for the Fermi surface wasn't checked. With an eighth of the points on the mesh for the Fermi surface, the resistivity comes out 2% lower, and changes by up to 2% along single directions, and the wire's differs by 1%. The full mesh's density of states is within 3% of the converged one. The phonons' own mesh wasn't refined. The phonons were calculated directly at none of the wavevectors that would double the primitive cell, so an instability there could be missed."]}, "run_times": {"this_property": ["r²SCAN single point, 2 runs (8 atoms): 8 s (72 k-points) and 19 s (576 k-points) on 4 vCPUs (AMD EPYC).", "r²SCAN relaxation (8 atoms, 270 k-points, 4 steps): 8 s on 16 vCPUs (AMD EPYC).", "r²SCAN DFPT electron–phonon coupling with its ground state, Boltzmann resistivity and Eliashberg equations (8 atoms, 405 k-points, 15-point q-mesh, 7,680-point fine k- and q-mesh): 18 min on 60 vCPUs (Intel Xeon).", "Together these used 18 vCPU-hours."]}}